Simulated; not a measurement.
{"formula": "Zr3IrPt2Al3", "space_group": "P-62m", "property": "Bader charges", "method": {"name": "r²SCAN, with Bader's analysis of the density", "program": "our DFT code", "known_error": "In our tests on over 100 crystals, our DFT code's and VASP's mean charges of an element differed by 0.01 e in the median, and by about 0.3 e at most, in perchlorates, where our DFT code's match a calculation with all the electrons."}, "notes": ["A Bader charge is not an oxidation state: in a salt it's usually smaller, and in an alloy it also counts how the atoms share the space.", "Our own script averages the atoms' charges, and gives any maximum of the density on a bond between two like atoms of a non-metal or metalloid to those atoms.", "Electrons between the atoms, as in an electride, count as an atom's unless the density has a maximum there.", "The values leave out spin–orbit coupling."], "values": {"mean_charges_e": {"Zr": 1.71, "Ir": -4.19, "Pt": -3.06, "Al": 1.72}, "mean_basin_volumes_Å3": {"Zr": 13.9, "Ir": 34.3, "Pt": 30.2, "Al": 7.4}}, "structure": {"cell": {"a": 6.664, "c": 4.127}, "sites": [["Zr", "3f", 0.4114, 0, 0], ["Ir", "1a", 0, 0, 0], ["Pt", "2d", "1/3", "2/3", 0.5], ["Al", "3g", 0.7576, 0, 0.5]], "relaxed_in": "r²SCAN", "starting_structure": "a calculated one from the Open Quantum Materials Database"}, "ground_state": {"method": "r²SCAN", "program": "our DFT code", "energy_above_hull_meV_per_atom": 0, "magnetic_order": "none"}, "run_times": {"this_property": ["Our DFT code, r²SCAN single point with Bader charges (9 atoms, 768 k-points): 36 s on 4 vCPUs (AMD EPYC)."]}}